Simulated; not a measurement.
{"formula": "YSc2Zr2", "space_group": "P4/mbm", "property": "optical response and colour of a metal", "method": {"name": "r²SCAN", "program": "dft", "known_error": "In our tests on 21 metals, its reflectance near 633 nm missed the measured one by 4 percentage points in the median, but by 19 to 28 in copper, TiN and AuAl₂, and in an earlier test by 38 in VN."}, "notes": ["The spectrum is that of independent particles, without local fields or spin–orbit coupling. The free electrons' damping isn't calculated, but taken as 0.1 eV. The transitions between bands are smeared by 0.1 eV, and their lifetimes, which would smooth peaks and dips, are left out.", "A reflectance is a flat surface's at normal incidence, and the colour is that of its mirror reflection in daylight. They and ε are means over polarisations. The film is free-standing and has that mean ε, and the sunlight is AM1.5G. The sphere is far smaller than the wavelength, and a value for a range is a mean over photon energy.", "These are the figures of the magnetic order that is given, and can change much with that order. The plasma energy and colour can be far off if the moments are false.", "The lowest plasmon is taken as the first energy at which ε₁ rises through zero with an ε₂ under 2, or under 5 if that zero is sharp. The strongest peak of energy loss can lie far higher. Over 8 eV ε₁ often grazes zero, so the plasmon can be many eV wide, and another zero could have counted. Its energy hasn't been tested against measurement."], "caution": "The crystal's structure or ground state is in some doubt; see the notes after the results.", "values": {"unscreened_plasma_energy_of_free_electrons_eV": 2.74, "least_unscreened_plasma_energy_over_polarisations_eV": 2.46, "polarisation_of_plasmon_and_onset": "along c", "lowest_plasmon_eV": 8.35, "interband_onset_eV": null, "reflectance_percent": {"450 nm": 59, "550 nm": 56, "633 nm": 58, "650 nm": 58}, "permittivity_at_633_nm": {"ε1": -0.95, "ε2": 25}, "interband_ε2": {"0.5 eV": 38, "0.75 eV": 36, "1 eV": 32, "1.25 eV": 30, "1.5 eV": 26, "2 eV": 24, "3 eV": 14, "5 eV": 5.6}, "plasmonic_quality_−ε1/ε2_at_633_nm": 0.04, "colour_CIELAB": {"L*": 80, "a*": 1, "b*": -2, "C*": 2}, "sunlight_absorbed_by_an_opaque_piece_percent": 42, "daylight_through_a_10_nm_film_percent": 19, "width_of_hyperbolic_range_eV": 0.0, "absorption_of_a_small_sphere_in_water_um2_per_um3": {"400 to 700 nm": 13, "700 to 1350 nm": 4.5}, "mean_interband_ε2_from_800_to_2500_nm": 32}, "structure": {"cell": {"a": 8.664, "c": 3.44}, "sites": [["Y", "2a", 0, 0, 0], ["Sc", "4h", 0.1721, 0.6721, 0.5], ["Zr", "4g", 0.3775, 0.8775, 0]], "relaxed_in": "r²SCAN", "starting_structure": "a calculated one from the Alexandria database"}, "ground_state": {"method": "r²SCAN", "program": "dft", "energy_above_hull_meV_per_atom": 106, "magnetic_order": "antiferromagnetic"}, "notes_on_the_results": {"notes": ["The free electrons' plasma energy is 2.74 eV (2.5 across c and 3.2 along c). The plasmon is given for light polarised along c, where the crystal conducts best. That polarisation's ε₁ first rises through zero at 0.70 eV, but with an ε₂ of 20 that is too damped to count as a plasmon. The lowest zero that is sharp, or has little loss, is the plasmon at 8.35 eV.", "For light polarised along c, the ε₂ of the transitions between bands is already over 1 at 0.3 eV, the lowest energy that is looked at, so no onset is given. A clear window, in which it stays under 1 just above the plasmon, is looked for only where the plasmon lies under 5 eV.", "At 633 nm, depending on the polarisation, it reflects 59% across c and 56% along c, a contrast of 3 points.", "The absorption of a small sphere of it in water has no strong, clear peak between 0.5 and 5 eV, but rises to 101 μm² per μm³ by 5 eV. The sphere's plasmon needs ε₁ near −3.5 and a small ε₂.", "From 2.02 eV to 2.26 eV, ε₁ is negative for one polarisation and positive for another, and that is the widest of several such stretches. But to count as hyperbolic it has to be larger in size than ε₂ in both, and no such range is 0.05 eV wide. Within that stretch it comes nearest at 2.16 eV, where ε is −1.7 + 23i across c and 1.4 + 21i along c.", "The remaining notes are on the crystal's structure and ground state.", "DFT often gives a metal weak moments that the real one lacks, so this one's may not be real."]}, "run_times": {"this_property": ["r²SCAN single point with independent-particle optics (10 atoms, 350 k-points, 175-point k-mesh for the optics, 181 bands, k·p interpolation between the k-points, spin-polarised): 63 s on 16 vCPUs (Intel Xeon)."]}}